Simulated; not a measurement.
{"formula": "Y6GeSi2S3", "space_group": "C2/m", "property": "orbital make-up of the electronic states", "method": {"name": "r²SCAN, with Löwdin's projections of the states", "program": "our DFT code", "known_error": "In our tests on 61 crystals, our DFT code and VASP agreed within 0.05 eV on a centre and 1 point on a share nine times in ten, but another choice of orbitals often changes a share by 10 to 60% of itself, and typically moves a centre by 0.1 eV, or by 0.3 for an early metal's d and 0.7 for a metal's p."}, "notes": ["Our DFT code projects the states on free atoms' orbitals, made orthogonal by Löwdin's method, and our own script averages over energy, so counts and shares are approximate.", "A shell's centre is the mean energy of the middle 80% of its filled states, over all its element's atoms, and its marks are the means around their 10% and 90% points. Its count includes its share of the bonds, so a formally empty shell has one too.", "Energies are from the Fermi level, and states are counted down to −17 eV. A shell may have gaps between its marks, so its centre is a mean and needn't be a level. Weight in a distant band can pull a mark far out, and the centre too.", "Densities of states are of both spins, and are converged to about 5%, except beside narrow peaks and in dips. Those at the Fermi level are averaged over about 0.1 eV, so beside a steep edge they take in its tail.", "The rest of the states lies in shells that aren't named, such as most elements' outer s, or in no orbital, as between the atoms. Most metals' empty p shells aren't projected on, so their neighbours' counts and shares take in part of that weight.", "The d shell of Y is wide enough to take in part of the neighbours' states, so its weight in the filled states and at the Fermi level can be too high."], "values": {"filled_shells": {"Y 4d": {"electrons_per_atom": 2.0, "centre_eV": -2.7, "lower_mark_eV": null, "upper_mark_eV": -0.5}, "Ge 4s": {"electrons_per_atom": 1.3, "centre_eV": -7.91, "lower_mark_eV": -8.3, "upper_mark_eV": -6.6}, "Ge 4p": {"electrons_per_atom": 3.2, "centre_eV": -1.42, "lower_mark_eV": -2.7, "upper_mark_eV": -0.5}, "Si 3p": {"electrons_per_atom": 3.2, "centre_eV": -1.41, "lower_mark_eV": -2.6, "upper_mark_eV": -0.5}, "S 3p": {"electrons_per_atom": 4.7, "centre_eV": -4.41, "lower_mark_eV": -5.2, "upper_mark_eV": -3.5}}, "states_at_the_fermi_level_per_eV_per_atom": 0.19, "mean_states_per_eV_per_atom_in_ranges_from_the_fermi_level": {"−1.5 to 0 eV": 0.61, "−0.3 to 0 eV": 0.26, "0 to 0.3 eV": 0.16, "0 to 1.5 eV": 0.26}, "shares_at_the_fermi_level_percent": {"Y 4d": 54, "Si 3p": 25, "Ge 4p": 13, "S 3p": 6, "the rest": 3}, "states_at_the_fermi_level_per_eV_per_atom_of_its_element": {"Y 4d": 0.21, "Ge 4s": 0.001, "Ge 4p": 0.3, "Si 3p": 0.28, "S 3p": 0.044}}, "structure": {"cell": {"a": 17.684, "b": 4.039, "c": 8.118, "beta": 103.73}, "sites": [["Y", "4i", 0.1662, 0, 0.0863], ["Y", "4i", 0.1677, 0, 0.5812], ["Y", "4i", 0.4989, 0, 0.7512], ["Ge", "2a", 0, 0, 0], ["Si", "4i", 0.3333, 0, 0.6664], ["S", "2c", 0, 0, 0.5], ["S", "4i", 0.3334, 0, 0.1665]], "relaxed_in": "r²SCAN", "starting_structure": "a calculated one from the Alexandria database"}, "ground_state": {"method": "r²SCAN", "program": "our DFT code", "energy_above_hull_meV_per_atom": 49, "magnetic_order": "none"}, "notes_on_the_results": {"notes": ["Part of Y 4d lies far down, among the s bands, which pull its lower mark down to −8.1 eV, so that isn't given as a value.", "Within 1.5 eV of the Fermi level the density of states, per eV and atom and averaged over about 0.1 eV, is highest (1.07) at the lower end of that range. Within 1.5 eV of the Fermi level it is lowest (0.15) at +0.20 eV."]}, "run_times": {"this_property": ["Our DFT code, r²SCAN single point with density of states (12 atoms, 405 k-points, 2,601-point k-mesh for the density of states): 71 s on 16 vCPUs (AMD EPYC)."]}}